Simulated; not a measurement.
{"formula": "CaNi4As3", "space_group": "P4/mmm", "property": "orbital make-up of the electronic states", "method": {"name": "r²SCAN, with Löwdin's projections of the states", "program": "our DFT code", "known_error": "In our tests on 61 crystals, our DFT code and VASP agreed within 0.05 eV on a centre and 1 point on a share nine times in ten, but another choice of orbitals often changes a share by 10 to 60% of itself, and typically moves a centre by 0.1 eV, or by 0.3 for an early metal's d and 0.7 for a metal's p."}, "notes": ["Our DFT code projects the states on free atoms' orbitals, made orthogonal by Löwdin's method, and our own script averages over energy, so counts and shares are approximate.", "A shell's centre is the mean energy of the middle 80% of its filled states, over all its element's atoms, and its marks are the means around their 10% and 90% points. Its count includes its share of the bonds, so a formally empty shell has one too.", "Energies are from the Fermi level, and states are counted down to −12 eV, or −17 for As 4s and As 4p. A shell may have gaps between its marks, so its centre is a mean and needn't be a level. Weight in a distant band can pull a mark far out, and the centre too.", "Densities of states are of both spins, and are converged to about 5%, except beside narrow peaks and in dips. Those at the Fermi level are averaged over about 0.1 eV, so beside a steep edge they take in its tail.", "The rest of the states lies in shells that aren't named, such as most elements' outer s, or in no orbital, as between the atoms. Most metals' empty p shells aren't projected on, so their neighbours' counts and shares take in part of that weight.", "The empty d shell of Ca is projected on for the shares, and not for the counts.", "The d shell of Ca is wide enough to take in part of the neighbours' states, so its weight at the Fermi level can be too high."], "values": {"filled_shells": {"Ni 3d": {"electrons_per_atom": 8.9, "centre_eV": -2.06, "lower_mark_eV": -3.9, "upper_mark_eV": -0.8}, "As 4s": {"electrons_per_atom": 1.7, "centre_eV": -12.32, "lower_mark_eV": -13.4, "upper_mark_eV": -7.7}, "As 4p": {"electrons_per_atom": 4.0, "centre_eV": -4.66, "lower_mark_eV": -6.5, "upper_mark_eV": -1.6}}, "states_at_the_fermi_level_per_eV_per_atom": 0.7, "mean_states_per_eV_per_atom_in_ranges_from_the_fermi_level": {"−1.5 to 0 eV": 1.02, "−0.3 to 0 eV": 0.76, "0 to 0.3 eV": 0.54, "0 to 1.5 eV": 0.41}, "shares_at_the_fermi_level_percent": {"Ni 3d": 62, "As 4p": 23, "Ca 3d": 6, "As 4s": 2, "the rest": 6}, "states_at_the_fermi_level_per_eV_per_atom_of_its_element": {"Ca 3d": 0.36, "Ni 3d": 0.88, "As 4s": 0.044, "As 4p": 0.44}}, "structure": {"cell": {"a": 3.988, "c": 7.609}, "sites": [["Ca", "1a", 0, 0, 0], ["Ni", "4i", 0, 0.5, 0.3291], ["As", "1b", 0, 0, 0.5], ["As", "2h", 0.5, 0.5, 0.172]], "relaxed_in": "r²SCAN", "starting_structure": "a calculated one from the Alexandria database"}, "ground_state": {"method": "r²SCAN", "program": "our DFT code", "energy_above_hull_meV_per_atom": 48, "magnetic_order": "none"}, "notes_on_the_results": {"notes": ["Within 1.5 eV of the Fermi level the density of states, per eV and atom and averaged over about 0.1 eV, is highest (2.66) at −1.45 eV. It stays above half of that from −2.12 to −1.27 eV, which reaches beyond those 1.5 eV. Within 1.5 eV of the Fermi level it is lowest (0.30) at the upper end of that range."]}, "run_times": {"this_property": ["Our DFT code, r²SCAN single point with density of states, 2 runs (8 atoms, 405 k-points, 2,601-point k-mesh for the density of states): 13 to 14 s each on 16 vCPUs (AMD EPYC).", "Of these, the runs added for the analysis of the shells (methods run: r²SCAN) used 3.7 vCPU-minutes.", "Of these, the runs added for the analysis of the Fermi level (methods run: r²SCAN) used 3.5 vCPU-minutes.", "A calculation may also rest on runs that weren't added for it."]}}